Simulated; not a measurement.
{"film": "amorphous In–Ga–Zn oxide (In:Ga:Zn = 1:3:2)", "defect": "none", "method": "Plane-wave PAW DFT in VASP 6.6.1, with the potentials In_d, Ga_d_GW, Zn, O and H, at 450 eV, in a periodic amorphous cell of about 72 metal atoms, made self-consistent at the one k-point (¼, ¼, ¼). Each run begins with a rough one in PBEsol, which in a charged cell gives a BRMIX warning, as it starts from neutral atoms. Every run is a single point at a structure that r²SCAN relaxed in our DFT code, in a cell that a learned potential had quenched. The O K edge is the absorption of X-rays by one O's 1s electron, in the dipole approximation, as the mean of three polarisations. The cell is made self-consistent, without spin, with a whole 1s electron or half of one taken from that O and from the cell, in the meta-GGA r²SCAN or LAK. With that density held, the empty levels are found at four special k-points. A line's energy is its level, plus the cost in total energy of the whole hole in the same functional, plus one constant for each method, which puts crystalline ZnO's highest peak at 537.6 eV, the median of seven published spectra, which span 1.1 eV. Lines are Gaussians, 1 eV wide at half height, and there are no vibrations or excitations of a second electron. Everything is for 528 to 548 eV. The edge is where the cross-section first reaches 0.25 Mb, the mean energy is weighted by it, and a peak is a maximum that stands out by 3% of the highest. An initial-state shift is the depth of r²SCAN's 1s level with no hole, less the mean in the perfect cell. The O were drawn at random. In, Ga and Zn count as bonded to O within 2.65, 2.35 and 2.5 Å, and to H within 2.45, 2.2 and 2.25, and H to O within 1.3.", "film's_making": "The film is modelled by 8 cubic, periodic and stoichiometric cells of 168 atoms, with no surface and no hydrogen of their own. A learned potential cooled each from a melt, at 10 K/ps from 1,900 to 700 K, at no pressure. r²SCAN relaxed the cells to zero pressure, though a cube keeps a shear stress of about 1 GPa, and aged them: it put a vacancy (neutral, and +2) or a proton at each O, or a hydride beside each metal atom, relaxed, undid that and relaxed again, and kept any form that was over 0.04 eV lower with no O–O or metal–metal bond. A wider search can still find lower ones. A sputtered or ALD film isn't made so, and its structure may differ.", "known_errors": "At three sites in r²SCAN with a whole hole, a 3×3×3 mesh in place of the four k-points changed the cross-section by 1% on average, and moved the edge and peaks by at most 0.1 eV, though a faint peak can come or go. No larger cell was tried, and no second code has repeated a spectrum.", "lab_check": "Six measured peaks of crystalline β-Ga₂O₃, In₂O₃ and Mg(OH)₂ were compared with our nearest ones. On the scale that we had fixed beforehand, from the highest peaks of ZnO and MgO, r²SCAN's with a whole hole were 1.0 eV off on average, or 30% of the peaks' spacing, which misses our bar of 15%. That matched different peaks of MgO, so after seeing the spectra we set the scale here on ZnO alone. On it the miss is 0.5 eV (15%) with a whole hole in either functional, which is no fresh test. Half a hole does as well on the oxides, but gives no separate first peak in the hydroxide. The heights weren't checked, and we found no measured spectrum of a film like these or of a defect.", "series": "O K edges: perfect cells of amorphous In–Ga–Zn oxide (In:Ga:Zn = 1:3:2)", "cell": {"name": "cell 6", "atoms": "In12 Ga36 Zn24 O96", "side_Å": 12.77, "film's_density_g/cm³": 5.48}, "atoms": [{"O": "atom 151", "neighbours_(and_how_many_O_each_metal_has)": "Ga at 1.82 Å (4 O), Ga at 1.88 Å (4 O), In at 2.11 Å (5 O)", "initial-state_shift_in_r²SCAN_eV": 0.07, "cross-section_in_Mb_at_every_0.5_eV_from_528_eV": {"r²SCAN, whole hole": "0.00 0.00 0.00 0.00 0.00 0.00 0.01 0.04 0.12 0.30 0.53 0.78 1.00 1.10 1.01 0.83 0.71 0.68 0.73 0.81 0.79 0.66 0.58 0.58 0.59 0.60 0.60 0.55 0.52 0.50 0.49 0.46 0.43 0.40 0.36 0.33 0.35 0.37 0.36 0.34 0.32"}, "peaks_in_eV_(and_Mb)": {"r²SCAN, whole hole": "534.5 (1.10), 537.6 (0.82), 540.7 (0.61), 546.5 (0.37)", "r²SCAN, half a hole": "535.1 (1.15), 537.6 (0.94), 546.0 (0.45)", "LAK, whole hole": "534.3 (1.09), 537.7 (0.79), 540.7 (0.58), 546.5 (0.37)"}, "edge_eV": {"r²SCAN, whole hole": 532.38, "r²SCAN, half a hole": 532.33, "LAK, whole hole": 532.31}, "mean_energy_eV": {"r²SCAN, whole hole": 538.88, "r²SCAN, half a hole": 539.26, "LAK, whole hole": 538.84}}, {"O": "atom 146", "neighbours_(and_how_many_O_each_metal_has)": "Ga at 1.84 Å (4 O), Zn at 1.93 Å (4 O), In at 2.15 Å (5 O)", "initial-state_shift_in_r²SCAN_eV": -0.32, "cross-section_in_Mb_at_every_0.5_eV_from_528_eV": {"r²SCAN, whole hole": "0.00 0.00 0.00 0.00 0.00 0.01 0.06 0.15 0.30 0.52 0.78 0.96 1.03 0.91 0.82 0.81 0.79 0.75 0.71 0.64 0.56 0.55 0.58 0.58 0.58 0.59 0.61 0.58 0.49 0.41 0.34 0.29 0.29 0.29 0.32 0.38 0.37 0.35 0.35 0.37 0.39"}, "peaks_in_eV_(and_Mb)": {"r²SCAN, whole hole": "533.9 (1.03), 541.0 (0.61), 545.7 (0.38)", "r²SCAN, half a hole": "535.2 (1.06), 540.8 (0.79), 545.3 (0.44)", "LAK, whole hole": "533.8 (1.00), 541.1 (0.58), 545.7 (0.38)"}, "edge_eV": {"r²SCAN, whole hole": 531.84, "r²SCAN, half a hole": 531.72, "LAK, whole hole": 531.79}, "mean_energy_eV": {"r²SCAN, whole hole": 538.48, "r²SCAN, half a hole": 538.74, "LAK, whole hole": 538.45}}, {"O": "atom 81", "neighbours_(and_how_many_O_each_metal_has)": "Ga at 1.85 Å (4 O), Zn at 1.90 Å (4 O), Zn at 1.91 Å (4 O)", "initial-state_shift_in_r²SCAN_eV": 0.29, "cross-section_in_Mb_at_every_0.5_eV_from_528_eV": {"r²SCAN, whole hole": "0.00 0.00 0.00 0.00 0.00 0.00 0.01 0.06 0.16 0.29 0.45 0.62 0.89 1.12 1.18 1.26 1.19 0.90 0.70 0.62 0.67 0.70 0.60 0.51 0.49 0.48 0.42 0.35 0.33 0.37 0.41 0.39 0.35 0.36 0.43 0.48 0.44 0.40 0.41 0.41 0.35"}, "peaks_in_eV_(and_Mb)": {"r²SCAN, whole hole": "535.6 (1.27), 538.4 (0.71), 543.1 (0.41), 545.5 (0.48)", "r²SCAN, half a hole": "535.9 (1.39), 538.1 (0.95), 542.7 (0.50), 545.2 (0.54), 546.9 (0.52)", "LAK, whole hole": "535.4 (1.22), 538.4 (0.69), 543.1 (0.41), 545.5 (0.47)"}, "edge_eV": {"r²SCAN, whole hole": 532.38, "r²SCAN, half a hole": 532.44, "LAK, whole hole": 532.35}, "mean_energy_eV": {"r²SCAN, whole hole": 538.76, "r²SCAN, half a hole": 539.08, "LAK, whole hole": 538.7}}, {"O": "atom 91", "neighbours_(and_how_many_O_each_metal_has)": "Zn at 1.98 Å (5 O), In at 2.05 Å (5 O), In at 2.14 Å (6 O), In at 2.21 Å (6 O)", "initial-state_shift_in_r²SCAN_eV": -0.02, "cross-section_in_Mb_at_every_0.5_eV_from_528_eV": {"r²SCAN, whole hole": "0.00 0.00 0.00 0.00 0.00 0.00 0.02 0.08 0.21 0.43 0.69 0.93 1.04 0.93 0.76 0.65 0.65 0.64 0.60 0.67 0.70 0.65 0.71 0.82 0.84 0.83 0.75 0.65 0.57 0.47 0.43 0.41 0.36 0.31 0.29 0.28 0.26 0.25 0.26 0.27 0.26"}, "peaks_in_eV_(and_Mb)": {"r²SCAN, whole hole": "534.0 (1.04), 537.9 (0.70), 539.8 (0.85)", "r²SCAN, half a hole": "534.0 (0.98), 537.5 (0.76), 540.3 (1.07)", "LAK, whole hole": "533.9 (1.01), 537.7 (0.68), 540.4 (0.80)"}, "edge_eV": {"r²SCAN, whole hole": 532.11, "r²SCAN, half a hole": 531.97, "LAK, whole hole": 532.06}, "mean_energy_eV": {"r²SCAN, whole hole": 538.63, "r²SCAN, half a hole": 538.95, "LAK, whole hole": 538.61}}, {"O": "atom 122", "neighbours_(and_how_many_O_each_metal_has)": "Ga at 1.84 Å (4 O), Zn at 1.98 Å (4 O), Ga at 2.01 Å (5 O), Zn at 2.16 Å (5 O)", "initial-state_shift_in_r²SCAN_eV": 0.5, "cross-section_in_Mb_at_every_0.5_eV_from_528_eV": {"r²SCAN, whole hole": "0.00 0.00 0.00 0.00 0.00 0.00 0.00 0.01 0.04 0.13 0.29 0.53 0.86 1.18 1.35 1.44 1.31 1.13 0.91 0.73 0.65 0.58 0.50 0.46 0.43 0.44 0.46 0.50 0.50 0.47 0.47 0.43 0.35 0.32 0.35 0.41 0.45 0.41 0.35 0.34 0.34"}, "peaks_in_eV_(and_Mb)": {"r²SCAN, whole hole": "535.5 (1.44), 541.8 (0.51), 546.0 (0.45)", "r²SCAN, half a hole": "535.7 (1.52), 541.4 (0.66), 545.6 (0.54)", "LAK, whole hole": "535.4 (1.43), 541.7 (0.48), 546.0 (0.44)"}, "edge_eV": {"r²SCAN, whole hole": 532.9, "r²SCAN, half a hole": 532.93, "LAK, whole hole": 532.84}, "mean_energy_eV": {"r²SCAN, whole hole": 538.78, "r²SCAN, half a hole": 539.14, "LAK, whole hole": 538.74}}, {"O": "atom 126", "neighbours_(and_how_many_O_each_metal_has)": "Ga at 1.79 Å (4 O), Ga at 1.86 Å (4 O), Ga at 2.02 Å (5 O)", "initial-state_shift_in_r²SCAN_eV": 0.17, "cross-section_in_Mb_at_every_0.5_eV_from_528_eV": {"r²SCAN, whole hole": "0.00 0.00 0.00 0.00 0.00 0.00 0.00 0.01 0.05 0.14 0.27 0.49 0.84 1.21 1.44 1.25 0.95 0.82 0.69 0.56 0.55 0.65 0.67 0.64 0.65 0.69 0.71 0.66 0.61 0.54 0.48 0.44 0.37 0.31 0.29 0.30 0.32 0.30 0.28 0.28 0.29"}, "peaks_in_eV_(and_Mb)": {"r²SCAN, whole hole": "535.0 (1.44), 540.8 (0.71)", "r²SCAN, half a hole": "535.4 (1.35), 541.6 (0.88)", "LAK, whole hole": "535.0 (1.42), 538.8 (0.65), 540.9 (0.69)"}, "edge_eV": {"r²SCAN, whole hole": 532.92, "r²SCAN, half a hole": 533.18, "LAK, whole hole": 532.86}, "mean_energy_eV": {"r²SCAN, whole hole": 538.83, "r²SCAN, half a hole": 539.3, "LAK, whole hole": 538.79}}, {"O": "atom 158", "neighbours_(and_how_many_O_each_metal_has)": "Ga at 1.83 Å (4 O), Ga at 1.88 Å (4 O), Zn at 2.03 Å (4 O)", "initial-state_shift_in_r²SCAN_eV": 0.07, "cross-section_in_Mb_at_every_0.5_eV_from_528_eV": {"r²SCAN, whole hole": "0.00 0.00 0.00 0.00 0.00 0.00 0.00 0.02 0.07 0.17 0.32 0.57 0.94 1.25 1.22 1.04 0.95 0.99 1.16 1.23 1.00 0.69 0.55 0.53 0.54 0.52 0.46 0.40 0.33 0.29 0.29 0.28 0.27 0.26 0.26 0.29 0.33 0.34 0.35 0.38 0.38"}, "peaks_in_eV_(and_Mb)": {"r²SCAN, whole hole": "534.7 (1.28), 537.4 (1.24)", "r²SCAN, half a hole": "535.0 (1.03), 537.5 (1.61)", "LAK, whole hole": "534.6 (1.24), 537.3 (1.21), 540.0 (0.53)"}, "edge_eV": {"r²SCAN, whole hole": 532.79, "r²SCAN, half a hole": 533.01, "LAK, whole hole": 532.77}, "mean_energy_eV": {"r²SCAN, whole hole": 538.48, "r²SCAN, half a hole": 538.96, "LAK, whole hole": 538.44}}, {"O": "atom 124", "neighbours_(and_how_many_O_each_metal_has)": "Ga at 1.82 Å (4 O), Ga at 1.89 Å (5 O), Zn at 1.97 Å (5 O)", "initial-state_shift_in_r²SCAN_eV": -0.05, "cross-section_in_Mb_at_every_0.5_eV_from_528_eV": {"r²SCAN, whole hole": "0.00 0.00 0.00 0.00 0.00 0.00 0.01 0.03 0.12 0.29 0.49 0.74 1.06 1.24 1.17 0.95 0.87 0.81 0.69 0.57 0.48 0.45 0.48 0.51 0.49 0.48 0.46 0.46 0.51 0.60 0.63 0.58 0.54 0.51 0.51 0.51 0.47 0.44 0.44 0.43 0.41"}, "peaks_in_eV_(and_Mb)": {"r²SCAN, whole hole": "534.6 (1.25), 539.4 (0.51), 542.9 (0.63)", "r²SCAN, half a hole": "534.8 (1.21), 542.8 (0.73)", "LAK, whole hole": "534.6 (1.25), 539.4 (0.49), 542.9 (0.60)"}, "edge_eV": {"r²SCAN, whole hole": 532.39, "r²SCAN, half a hole": 532.48, "LAK, whole hole": 532.29}, "mean_energy_eV": {"r²SCAN, whole hole": 539.18, "r²SCAN, half a hole": 539.52, "LAK, whole hole": 539.15}}], "mean_spectrum_of_those_atoms": {"cross-section_in_Mb_at_every_0.5_eV_from_528_eV": {"r²SCAN, whole hole": "0.00 0.00 0.00 0.00 0.00 0.00 0.01 0.05 0.14 0.28 0.48 0.70 0.96 1.12 1.12 1.03 0.93 0.84 0.77 0.73 0.67 0.62 0.58 0.58 0.58 0.58 0.56 0.52 0.48 0.46 0.44 0.41 0.37 0.35 0.35 0.37 0.37 0.36 0.35 0.35 0.34", "r²SCAN, half a hole": "0.00 0.00 0.00 0.00 0.00 0.01 0.03 0.08 0.16 0.26 0.40 0.58 0.77 0.94 1.08 1.14 1.09 1.02 0.98 0.94 0.86 0.78 0.74 0.73 0.74 0.74 0.70 0.66 0.63 0.59 0.56 0.51 0.45 0.43 0.44 0.46 0.44 0.42 0.41 0.40 0.38", "LAK, whole hole": "0.00 0.00 0.00 0.00 0.00 0.00 0.02 0.06 0.15 0.31 0.50 0.72 0.96 1.11 1.09 1.00 0.89 0.79 0.73 0.69 0.64 0.59 0.55 0.55 0.55 0.56 0.54 0.50 0.46 0.44 0.43 0.40 0.36 0.34 0.35 0.37 0.37 0.35 0.35 0.35 0.34"}, "peaks_in_eV_(and_Mb)": {"r²SCAN, whole hole": "534.7 (1.14)", "r²SCAN, half a hole": "535.5 (1.14)", "LAK, whole hole": "534.7 (1.12), 545.8 (0.37)"}, "edge_eV": {"r²SCAN, whole hole": 532.41, "r²SCAN, half a hole": 532.44, "LAK, whole hole": 532.34}, "mean_energy_eV": {"r²SCAN, whole hole": 538.76, "r²SCAN, half a hole": 539.12, "LAK, whole hole": 538.72}}, "run_times": ["r²SCAN ground state, with core levels and field gradients, in VASP (168 atoms): 1,169 s on 16 vCPUs (AMD EPYC).", "r²SCAN single point with a core hole, and its absorption at that density, in VASP, 8 runs (168 atoms): 1,530 to 4,998 s each on 16 vCPUs (AMD EPYC, Intel Xeon).", "r²SCAN single point with half a core hole, and its absorption at that density, in VASP, 8 runs (168 atoms): 1,655 to 4,292 s each on 16 vCPUs (AMD EPYC, Intel Xeon).", "LAK single point with a core hole, and its absorption at that density, in VASP, 8 runs (168 atoms): 1,833 to 3,126 s each on 16 vCPUs (AMD EPYC, Intel Xeon).", "LAK ground state, with core levels and field gradients, in VASP (168 atoms): 613 s on 16 vCPUs (Intel Xeon)."]}